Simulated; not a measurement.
{"formula": "Ga4SnO8", "space_group": "C2/m", "property": "Seebeck coefficient against doping and temperature", "of": {"carriers": "holes"}, "method": {"name": "Boltzmann equation at a constant relaxation time, on r²SCAN's bands with spin–orbit coupling", "program": "The DFT code and BoltzTraP2 26.3.1"}, "notes": ["BoltzTraP2 interpolated the bands from 212 k-points that symmetry leaves distinct, and misses further points near the edges by about 1 meV.", "Each mass is that of one parabolic band with as many holes and the same conductivity or Seebeck coefficient.", "The values without an axis are for grains of all orientations side by side. In so low a symmetry the axes are the conductivity's principal ones, which are found anew at each doping and temperature.", "While one sign of carrier conducts, the coefficient depends on how the relaxation time changes with energy, and not on its length. The second set of values has scattering in proportion to the density of states, which in doped crystals missed measurements by more, nearly always falling short, and sometimes had the wrong sign.", "Doping only moves the Fermi level in the static crystal's bands, which is crude at 10²¹ per cm³. Phonon drag and polarons are left out, and whether the crystal can be so doped or so heated isn't calculated.", "The remaining notes are on the crystal's structure and ground state.", "The gap in r²SCAN is typically 20 to 30% too narrow, by our tests."], "caution": "Some of these results are doubtful; see the notes after them.", "structure": {"cell": {"a": 12.133, "b": 3.093, "c": 9.591, "beta": 123.43}, "sites": [["Ga", "4i", 0.2395, 0, 0.6335], ["Ga", "4i", 0.4649, 0, 0.2932], ["Sn", "2a", 0, 0, 0], ["O", "4i", 0.1037, 0, 0.6827], ["O", "4i", 0.172, 0, 0.2278], ["O", "4i", 0.3543, 0, 0.54], ["O", "4i", 0.4372, 0, 0.0834]], "relaxed_in": "r²SCAN", "starting_structure": "a calculated one from the Open Quantum Materials Database"}, "values": {"net_doping_per_cm3": [1e+18, 1e+19, 1e+20, 1e+21], "seebeck_coefficient_microvolt_per_K": {"300 K": [723, 525, 327, 134], "600 K": [778, 580, 381, 182], "900 K": [814, 615, 417, 220]}, "seebeck_coefficient_with_scattering_by_density_of_states_microvolt_per_K": {"300 K": [695, 497, 302, 124], "600 K": [762, 564, 365, 168], "900 K": [793, 594, 396, 197]}, "seebeck_coefficient_by_axis_microvolt_per_K": {"best conducting": {"300 K": [715, 517, 319, 122], "600 K": [755, 556, 358, 154], "900 K": [783, 584, 386, 250]}, "second": {"300 K": [753, 555, 357, 161], "600 K": [814, 615, 417, 218], "900 K": [846, 647, 449, 185]}, "third": {"300 K": [686, 488, 291, 113], "600 K": [767, 568, 371, 181], "900 K": [822, 624, 427, 235]}}, "conductivity_over_relaxation_time_1e18_per_ohm_m_s": {"300 K": [0.0061, 0.061, 0.6, 5.5], "600 K": [0.0049, 0.049, 0.49, 4.6], "900 K": [0.0041, 0.041, 0.41, 3.8]}, "conductivity_over_relaxation_time_by_axis_1e18_per_ohm_m_s": {"best conducting": {"300 K": [0.011, 0.11, 1.1, 9.7], "600 K": [0.008, 0.08, 0.79, 7.0], "900 K": [0.0058, 0.058, 0.57, 5.3]}, "second": {"300 K": [0.0052, 0.052, 0.52, 5.5], "600 K": [0.0055, 0.055, 0.55, 5.6], "900 K": [0.0054, 0.054, 0.54, 5.1]}, "third": {"300 K": [0.0019, 0.019, 0.19, 1.4], "600 K": [0.0013, 0.013, 0.13, 1.1], "900 K": [0.0011, 0.011, 0.1, 0.98]}}, "fermi_level_below_the_valence_band_top_eV": {"300 K": [-0.16, -0.1, -0.04, 0.04], "600 K": [-0.37, -0.25, -0.13, 0.01], "900 K": [-0.59, -0.41, -0.23, -0.04]}, "conductivity_mass_in_electron_masses": {"300 K": [4.6, 4.6, 4.7, 5.1], "600 K": [5.7, 5.7, 5.8, 6.2], "900 K": [6.9, 6.9, 7.0, 7.4]}, "seebeck_mass_in_electron_masses": {"300 K": [5.9, 5.9, 5.9, 5.2], "600 K": [4.5, 4.5, 4.5, 4.1], "900 K": [4.0, 4.0, 4.0, 3.8]}, "highest_power_factor_over_relaxation_time_1e10_W_per_m_K2_s": {"300 K": 11, "600 K": 15, "900 K": 18}, "doping_at_that_power_factor_per_cm3": {"300 K": 6e+20, "600 K": 1e+21, "900 K": 1e+21}, "seebeck_coefficient_at_that_power_factor_microvolt_per_K": {"300 K": 175, "600 K": 186, "900 K": 220}, "gap_of_these_bands_eV": 2.91}, "ground_state": {"method": "r²SCAN", "program": "dft", "energy_above_hull_meV_per_atom": 10, "magnetic_order": "none"}, "notes_on_the_results": {"notes": ["The bands have a gap of 2.91 eV, against a gap of 2.91 eV without spin–orbit coupling.", "Within 0.3 eV of their top, the valence bands have maxima at a point near k = (0.48, 0, −0.22) (2 valleys) and at the zone-boundary point k = (1, 0, 0) (one valley, 0.20 eV lower). Here k is in the reciprocal axes of the conventional cell. Valleys with a barrier of under 15 meV between them count as one.", "The highest power factor is sought among the dopings of 10¹⁷ to 10²¹ per cm³ that give the coefficient the carriers' own sign, and leave the Fermi level within 0.5 eV of the gap. At 900 K it is still rising at one of those limits."], "on_the_method": {"known_error": "In our only tests with gaps over 1 eV in r²SCAN, on three oxides and TiCoSb, whose gaps reach 2.2 eV, it fell short of all 14 measured coefficients, typically by a third."}}, "run_times": {"this_property": ["r²SCAN+SOC single point with band energies, 3 runs (13 atoms, 81 k-points): from 15 s (bands at 69 k-points) to 24 s (bands at 127 k-points) on 16 vCPUs (AMD EPYC), summing to 55 s.", "BoltzTraP2, band interpolation and Boltzmann transport (13 atoms, 10 bands, 212 irreducible k-points): 6 s on 4 vCPUs (AMD EPYC).", "BoltzTraP2, band interpolation and search for valleys (13 atoms, 10 bands, 212 irreducible k-points): 4 s on 4 vCPUs (AMD EPYC).", "Together these used 15 vCPU-minutes."]}}